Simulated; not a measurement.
{"formula": "LaInGe2", "space_group": "P4/mmm", "property": "plasma frequency and Fermi velocity", "method": {"name": "r²SCAN", "program": "The DFT code and BoltzTraP2 26.3.1", "known_error": "In our tests on 28 metals, its plasma frequencies missed the measured ones by 13% in the median and were mostly too high, most of all in the magnets Fe and FeSn, at 1.7 and 2.6 times the measured."}, "notes": ["BoltzTraP2 interpolated the bands from 1320 irreducible k-points. The sums over the Fermi surface are at 300 K, without spin–orbit coupling. The plasma frequency is Drude's, unscreened. All electrons are taken to have one mean free path λ, which isn't calculated. Correlations that make electrons heavier are left out."], "values": {"plasma_frequency_eV": 7.07, "rms_fermi_velocity_1e5_m_per_s": 9.97, "resistivity_times_mean_free_path_1e-16_ohm_m2": 10.4, "lowest_plasma_frequency_eV": 6.69, "highest_plasma_frequency_eV": 7.26, "resistivity_times_mean_free_path_along_best_axis_1e-16_ohm_m2": 9.87, "resistivity_times_mean_free_path_along_worst_axis_1e-16_ohm_m2": 11.6}, "structure": {"cell": {"a": 4.693, "c": 4.273}, "sites": [["La", "1a", 0, 0, 0], ["In", "1c", 0.5, 0.5, 0], ["Ge", "2e", 0, 0.5, 0.5]], "relaxed_in": "r²SCAN", "starting_structure": "a calculated one from the Alexandria database"}, "ground_state": {"method": "r²SCAN", "program": "dft", "energy_above_hull_meV_per_atom": 107, "magnetic_order": "none"}, "notes_on_the_results": {"notes": ["The plasma frequency is 7.26 eV in the ab plane and 6.69 along c, with a root mean square of 7.07. On their own k-mesh, these sums have 0.45 states per eV and atom at the Fermi level.", "The resistivity times λ is 9.87 × 10⁻¹⁶ Ω m² in the ab plane and 11.6 along c, with a harmonic mean of 10.4."]}, "run_times": {"this_property": ["r²SCAN single point with band energies, 6 runs (4 atoms, 432 k-points): from 9 s (bands at 90 k-points) to 15 s (bands at 320 k-points) on 4 vCPUs (AMD EPYC), summing to 80 s.", "r²SCAN single point with band energies (4 atoms, 432 k-points, bands at 1,320 k-points): 10 s on 16 vCPUs (AMD EPYC).", "BoltzTraP2, band interpolation and Boltzmann transport, 4 runs (4 atoms, 3 bands): from 8 s (90 irreducible k-points) to 16 s (1,320 irreducible k-points) on 4 vCPUs (Intel Xeon), summing to 42 s.", "Together these used 11 vCPU-minutes."]}}